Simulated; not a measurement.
{"formula": "Fr2PtPo2", "space_group": "Immm", "property": "Bader charges", "method": {"name": "r²SCAN+rVV10, with Bader's analysis of the density", "program": "our DFT code", "known_error": "In our tests on over 100 crystals, our DFT code's and VASP's mean charges of an element differed by 0.01 e in the median, and by about 0.3 e at most, in perchlorates, where our DFT code's match a calculation with all the electrons."}, "notes": ["A Bader charge is not an oxidation state: in a salt it's usually smaller, and in an alloy it also counts how the atoms share the space.", "Our own script averages the atoms' charges, and gives any maximum of the density on a bond between two like atoms of a non-metal or metalloid to those atoms.", "The values leave out spin–orbit coupling.", "The remaining notes are on the crystal's structure and ground state.", "Nearly all the compounds of Fr and Po from which the hull is built are copies of like elements' compounds, so a missing competing phase is likelier than usual.", "Without spin–orbit coupling, the gap in r²SCAN+rVV10 of a compound of Pb, Bi or Po can be far wider than the real one, as it is in PbTe and Bi₂Te₃.", "With spin–orbit coupling a gap in r²SCAN+rVV10 is usually too narrow, so it needn't be nearer the real one than the gap without."], "structure": {"cell": {"a": 4.145, "b": 8.559, "c": 11.65}, "sites": [["Fr", "4i", 0, 0, 0.2956], ["Pt", "2b", 0, 0.5, 0.5], ["Po", "4g", 0, 0.2109, 0]], "relaxed_in": "r²SCAN+rVV10", "starting_structure": "a guess, made by putting other elements into another crystal's structure, with its cell estimated from like compounds, by learned potentials and a fit to DFT's volumes"}, "values": {"mean_charges_e": {"Fr": 0.72, "Pt": -0.61, "Po": -0.42}, "mean_basin_volumes_Å3": {"Fr": 44.0, "Pt": 30.1, "Po": 44.3}}, "ground_state": {"method": "r²SCAN+rVV10", "program": "our DFT code", "energy_above_hull_meV_per_atom": 0, "magnetic_order": "none"}, "run_times": {"this_property": ["Our DFT code, r²SCAN+rVV10 single point with Bader charges (5 atoms, 288 k-points): 57 s on 4 vCPUs (Intel Xeon)."]}}